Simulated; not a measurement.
{"material": "amorphous SiO₂/largely crystalline HfO₂ with an oxide layer of 75% Y and 25% W", "family": "dipole layers between amorphous silica and largely crystalline hafnia", "design": {"dopant": "Y", "codopant": "W", "share": 25}, "added_cations_1e14_per_cm2": {"W": 1.81, "Y": 5.44}, "method": "Learned potentials made this structure. NEP89 quenched the two films, and PET-MAD relaxed them, and then, with every mass set to 25 u, melted the middle of the stack at 5000 K, held it at 3200 K for 4.5 ps, cooled it to 1400 K in 9 ps and then to 100 K, and relaxed it. r²SCAN at 500 eV (PAW, Γ point, dipole correction) then relaxed it for up to 12 steps, towards 0.12 eV/Å. Atoms tagged 0 stayed where the potentials put them, and those tagged 2 moved as one body. The undoped stacks' and crystalline oxides' values were calculated beforehand in the DFT code, with the same PAW files. A threshold shift is the vacuum step of a blank, which is the same stack with a layer of HfO₂, less this stack's.", "check_against_measurements": "This method missed its check: for six elements, differences between mean shifts were 0.32 V off, where 0.25 was allowed and predicting no change gives 0.44. That supports a large change's direction, and not its size. The other quantities are unchecked. No measured shift was compared for W. Measured with Y alone, in other stacks: −0.14 V for 0.1 nm of its oxide, and −0.22 V for 0.7 nm (Zheng et al., IEEE Transactions on Electron Devices, 2022).", "limits": "There is no silicon channel, gate metal or fixed charge, and the layer was put at the interface by hand. The potentials have no explicit long-range electrostatics. PET-MAD's energies favour large dipoles more than r²SCAN's do, so it probably exaggerates differences between layers. The slab's free faces can set its gap. The melt's height is fixed by an assumed volume for each oxide, which the added thickness mostly repeats.", "note": "This is one small glass. Its step scatters from glass to glass by 0.6 to 1.2 V, depending on the layer, so only the mean of many is a prediction. A state's shares are as the DFT code divides it among the atoms, and another division would give other shares.", "zero_of_the_shifts": "The blank only adds HfO₂ to HfO₂, which should shift nothing, yet its vacuum step lies 0.26 ± 0.05 V from that of the stack with no layer, for an unknown cause. So the zero of these shifts is unsure by about that much, and those from the blank were mostly more negative than the measured ones.", "threshold_shift_of_all_cells_V": {"mean": -0.401, "standard_error": 0.072, "cells": 128, "mean_from_the_stack_with_no_layer": -0.137}, "r2SCAN": {"vacuum_step_hafnia_less_silica_eV": 0.077, "slab_gap_eV": 2.964, "highest_filled_state_shares": {"O": 0.96, "Si": 0.0, "Hf": 0.04, "Y": 0.0, "W": 0.0}, "lowest_empty_state_shares": {"O": 0.39, "Si": 0.0, "Hf": 0.03, "Y": 0.01, "W": 0.56}, "threshold_shift_V": -1.722, "largest_force_left_eV_per_angstrom": 0.114, "dopants": {"W": {"effective_coordination_number": 5.12, "oxygen_bond_angstrom": 1.868, "share_of_its_oxygens_on_Si": 0.1, "share_of_its_oxygens_on_Hf": 0.7}, "Y": {"effective_coordination_number": 4.81, "oxygen_bond_angstrom": 2.264, "share_of_its_oxygens_on_Si": 0.39, "share_of_its_oxygens_on_Hf": 0.48}}, "Si_O_Si_bridges": 43, "oxygens_on_one_Si": 10, "O_O_bonds": 0}, "structure_from_the_learned_potentials": {"cell_angstrom": [10.5, 10.5, 30.0], "elements": "O O O O O O Si Si Si O O O Si O Si Si Si Si O O O O O Si O O O Si O O Si O O O Si O O O Si O O Si O O O O O Si Si O Si O O O O O Si O O Si O Si O Si Si Si O O Si O O O O Hf Hf O Hf Hf O O Hf O O O Hf O O O O O O O Hf O Hf O O O O O Hf Hf O O O Hf Hf Hf O Hf O Hf O O O Hf O Hf O O O O O Hf O O O O O Hf O O Hf O Hf O O O Hf O O Hf Hf O O O O O Y O Y O O O O Y O O O Y O Y W Y O O W", "tags": "11001100000011010001100001110101101101101100000100001011100001010101011112222112122221212122212121222122211211112112121221211112221211111111221211111111111111111111111", "positions_angstrom": [[2.143, 3.003, 11.525], [2.712, 0.37, 10.585], [2.245, 6.961, 6.23], [9.739, 0.756, 5.444], [0.458, 1.099, 11.354], [7.446, 10.282, 10.303], [4.377, 3.445, 7.012], [8.325, 4.834, 6.792], [2.793, 5.748, 7.159], [3.972, 4.904, 6.38], [1.731, 2.239, 9.082], [9.006, 8.667, 5.772], [3.758, 9.794, 11.191], [3.082, 4.75, 13.186], [6.05, 4.673, 9.02], [7.624, 0.203, 11.905], [5.438, 9.182, 6.848], [8.047, 7.608, 6.569], [8.058, 1.578, 7.215], [3.636, 9.457, 12.726], [3.742, 8.206, 10.497], [2.16, 9.079, 7.981], [0.265, 2.458, 7.02], [9.608, 6.411, 8.803], [4.755, 3.789, 8.572], [8.849, 6.722, 12.939], [3.648, 5.687, 11.025], [0.152, 9.994, 11.627], [3.973, 8.956, 6.173], [0.469, 5.036, 12.379], [6.451, 1.424, 7.092], [7.321, 1.882, 12.024], [1.186, 3.15, 14.078], [10.213, 9.863, 7.651], [9.419, 5.59, 11.974], [8.451, 4.2, 12.238], [1.187, 9.284, 5.574], [5.657, 6.17, 9.574], [3.382, 6.525, 16.035], [9.506, 5.06, 7.905], [9.44, 5.994, 10.38], [1.694, 3.95, 12.774], [5.422, 9.258, 8.491], [1.712, 4.614, 7.631], [3.032, 2.526, 6.898], [6.487, 8.022, 6.442], [5.645, 2.652, 6.38], [4.134, 6.723, 9.846], [9.346, 2.083, 6.354], [3.34, 6.514, 8.471], [2.411, 8.58, 6.445], [6.914, 4.845, 7.639], [4.947, 6.584, 13.018], [8.411, 7.38, 8.178], [0.392, 9.331, 10.144], [9.127, 10.153, 12.169], [1.773, 1.701, 10.615], [0.404, 7.352, 8.574], [8.251, 6.157, 5.855], [1.647, 2.975, 7.653], [6.047, 0.08, 6.289], [4.494, 5.183, 12.421], [5.942, 1.275, 8.625], [7.073, 3.469, 11.657], [10.173, 9.781, 6.03], [6.032, 10.417, 9.502], [8.738, 3.546, 5.871], [5.121, 0.014, 10.805], [0.667, 8.96, 8.595], [6.947, 3.844, 10.091], [0.934, 9.086, 12.731], [7.416, 7.216, 16.506], [3.664, 7.785, 17.062], [1.99, 4.366, 23.024], [8.987, 4.36, 23.03], [0.238, 0.225, 22.732], [0.243, 6.95, 24.125], [7.033, 3.252, 20.173], [5.578, 9.704, 20.927], [7.241, 5.475, 22.745], [0.563, 4.922, 17.184], [7.241, 0.226, 22.739], [5.492, 5.806, 24.556], [0.222, 2.946, 22.541], [3.739, 1.697, 24.125], [7.143, 4.948, 18.883], [1.988, 0.557, 24.542], [1.949, 4.793, 21.012], [5.487, 2.994, 24.509], [0.211, 1.025, 19.227], [1.998, 8.25, 24.488], [3.757, 8.199, 22.537], [0.234, 1.698, 24.124], [0.536, 0.759, 15.17], [3.748, 6.952, 24.124], [10.47, 7.923, 19.295], [8.994, 8.247, 24.502], [5.65, 4.555, 20.96], [1.994, 5.81, 24.548], [1.981, 2.996, 24.491], [5.493, 9.611, 23.02], [9.655, 1.518, 20.784], [8.99, 0.552, 24.55], [3.742, 0.226, 22.73], [5.498, 8.248, 24.5], [7.159, 6.421, 20.451], [6.62, 5.401, 16.714], [5.493, 4.361, 23.033], [5.38, 9.314, 18.511], [1.024, 9.63, 19.198], [8.927, 3.422, 20.793], [7.242, 9.878, 19.646], [5.484, 0.551, 24.548], [8.961, 10.056, 20.904], [7.829, 1.43, 19.726], [7.237, 1.698, 24.132], [2.947, 9.711, 18.601], [8.989, 9.611, 23.023], [2.846, 10.225, 15.966], [8.996, 5.804, 24.554], [3.747, 2.947, 22.544], [5.13, 7.007, 20.322], [3.745, 5.474, 22.74], [3.724, 5.444, 20.393], [9.165, 8.88, 15.408], [0.292, 9.47, 17.279], [9.012, 6.13, 21.008], [8.98, 2.995, 24.508], [7.235, 2.944, 22.547], [1.991, 9.615, 23.017], [8.001, 1.616, 15.344], [0.239, 5.472, 22.739], [3.915, 8.727, 20.22], [0.295, 5.069, 19.056], [0.453, 6.32, 20.526], [7.711, 7.894, 19.277], [3.998, 1.768, 14.386], [8.185, 9.985, 17.858], [2.314, 1.744, 15.315], [4.861, 0.96, 17.052], [0.237, 8.197, 22.539], [7.245, 6.951, 24.131], [9.072, 8.1, 17.449], [7.247, 8.196, 22.542], [2.575, 7.072, 20.019], [3.885, 4.28, 18.75], [10.186, 3.218, 16.535], [10.135, 6.533, 16.671], [9.546, 0.912, 16.84], [5.664, 3.435, 16.843], [5.924, 0.902, 14.85], [2.533, 7.327, 14.855], [2.1, 9.576, 20.932], [2.393, 5.392, 16.603], [5.656, 4.033, 12.299], [7.608, 7.997, 14.319], [6.828, 10.047, 13.163], [5.527, 9.33, 15.664], [5.322, 2.186, 19.395], [0.881, 9.111, 15.126], [2.735, 2.463, 17.158], [9.128, 3.264, 14.633], [4.305, 9.545, 17.001], [2.872, 7.499, 12.761], [7.708, 4.669, 15.338], [4.88, 5.917, 15.86], [4.452, 2.72, 17.897]]}, "structure_after_r2SCAN": {"cell_angstrom": [10.5, 10.5, 30.0], "elements": "O O O O O O Si Si Si O O O Si O Si Si Si Si O O O O O Si O O O Si O O Si O O O Si O O O Si O O Si O O O O O Si Si O Si O O O O O Si O O Si O Si O Si Si Si O O Si O O O O Hf Hf O Hf Hf O O Hf O O O Hf O O O O O O O Hf O Hf O O O O O Hf Hf O O O Hf Hf Hf O Hf O Hf O O O Hf O Hf O O O O O Hf O O O O O Hf O O Hf O Hf O O O Hf O O Hf Hf O O O O O Y O Y O O O O Y O O O Y O Y W Y O O W", "tags": "11001100000011010001100001110101101101101100000100001011100001010101011112222112122221212122212121222122211211112112121221211112221211111111221211111111111111111111111", "positions_angstrom": [[2.13, 3.023, 11.459], [2.696, 0.353, 10.55], [2.245, 6.961, 6.23], [9.739, 0.756, 5.444], [0.473, 1.095, 11.363], [7.46, 10.24, 10.215], [4.377, 3.445, 7.012], [8.325, 4.834, 6.792], [2.793, 5.748, 7.159], [3.972, 4.904, 6.38], [1.731, 2.239, 9.082], [9.006, 8.667, 5.772], [3.778, 9.81, 11.138], [3.02, 4.679, 13.149], [6.05, 4.673, 9.02], [7.58, 0.111, 11.833], [5.438, 9.182, 6.848], [8.047, 7.608, 6.569], [8.058, 1.578, 7.215], [3.724, 9.458, 12.675], [3.764, 8.237, 10.438], [2.16, 9.079, 7.981], [0.265, 2.458, 7.02], [9.608, 6.411, 8.803], [4.755, 3.789, 8.572], [8.728, 6.647, 12.857], [3.603, 5.747, 11.042], [0.121, 10.0, 11.586], [3.973, 8.956, 6.173], [0.426, 5.021, 12.285], [6.451, 1.424, 7.092], [7.282, 1.823, 11.972], [0.963, 3.033, 13.908], [10.213, 9.863, 7.651], [9.373, 5.533, 11.934], [8.398, 4.133, 12.126], [1.187, 9.284, 5.574], [5.651, 6.153, 9.599], [2.871, 6.168, 15.783], [9.506, 5.06, 7.905], [9.409, 5.982, 10.35], [1.608, 3.91, 12.73], [5.422, 9.258, 8.491], [1.712, 4.614, 7.631], [3.032, 2.526, 6.898], [6.487, 8.022, 6.442], [5.645, 2.652, 6.38], [4.131, 6.731, 9.847], [9.346, 2.083, 6.354], [3.34, 6.514, 8.471], [2.411, 8.58, 6.445], [6.914, 4.845, 7.639], [4.987, 6.518, 13.01], [8.411, 7.38, 8.178], [0.345, 9.372, 10.099], [9.101, 10.158, 12.122], [1.779, 1.699, 10.609], [0.404, 7.352, 8.574], [8.251, 6.157, 5.855], [1.647, 2.975, 7.653], [6.047, 0.08, 6.289], [4.427, 5.138, 12.417], [5.942, 1.275, 8.625], [7.009, 3.411, 11.579], [10.173, 9.781, 6.03], [6.036, 10.416, 9.476], [8.738, 3.546, 5.871], [5.113, 0.082, 10.756], [0.667, 8.96, 8.595], [6.952, 3.782, 10.016], [0.918, 9.002, 12.588], [6.938, 6.83, 16.182], [3.165, 7.422, 16.794], [1.394, 3.954, 22.518], [8.391, 3.948, 22.524], [-0.358, -0.187, 22.226], [-0.353, 6.538, 23.62], [6.482, 2.955, 19.691], [4.975, 9.333, 20.45], [6.645, 5.063, 22.239], [-0.044, 4.736, 16.687], [6.645, -0.186, 22.233], [4.896, 5.394, 24.05], [-0.374, 2.534, 22.035], [3.143, 1.285, 23.619], [6.612, 4.653, 18.436], [1.392, 0.145, 24.036], [1.34, 4.419, 20.493], [4.891, 2.582, 24.004], [-0.309, 0.775, 18.835], [1.402, 7.838, 23.982], [3.161, 7.787, 22.031], [-0.362, 1.286, 23.618], [-0.02, 0.489, 14.77], [3.152, 6.54, 23.619], [9.907, 7.666, 18.869], [8.398, 7.835, 23.996], [5.028, 4.152, 20.467], [1.398, 5.398, 24.042], [1.385, 2.584, 23.985], [4.897, 9.2, 22.515], [9.094, 1.225, 20.352], [8.394, 0.14, 24.044], [3.146, -0.186, 22.224], [4.902, 7.836, 23.994], [6.597, 6.166, 20.034], [6.12, 5.018, 16.333], [4.897, 3.949, 22.527], [4.86, 8.974, 18.056], [0.478, 9.377, 18.768], [8.349, 3.163, 20.361], [6.65, 9.632, 19.224], [4.888, 0.139, 24.042], [8.393, 9.762, 20.428], [7.313, 1.16, 19.24], [6.641, 1.286, 23.626], [2.399, 9.43, 18.132], [8.393, 9.199, 22.517], [2.304, 9.792, 15.474], [8.4, 5.392, 24.048], [3.151, 2.535, 22.038], [4.543, 6.635, 19.853], [3.149, 5.062, 22.234], [3.132, 5.085, 19.935], [8.528, 8.706, 15.127], [-0.27, 9.249, 16.897], [8.439, 5.872, 20.568], [8.384, 2.583, 24.002], [6.639, 2.533, 22.041], [1.395, 9.204, 22.511], [7.419, 1.318, 15.006], [-0.357, 5.06, 22.233], [3.341, 8.341, 19.708], [-0.399, 4.873, 18.532], [-0.126, 6.024, 20.07], [7.141, 7.646, 18.892], [3.509, 1.497, 13.98], [7.613, 9.698, 17.461], [1.828, 1.343, 14.923], [4.341, 0.565, 16.57], [-0.359, 7.785, 22.034], [6.649, 6.54, 23.626], [8.503, 7.841, 17.113], [6.651, 7.784, 22.036], [1.985, 6.706, 19.537], [3.378, 3.906, 18.294], [9.593, 2.976, 16.169], [9.765, 6.476, 16.132], [8.973, 0.619, 16.451], [5.15, 3.06, 16.402], [5.388, 0.541, 14.445], [2.073, 6.98, 14.579], [1.546, 9.186, 20.456], [1.864, 5.05, 16.332], [5.576, 3.984, 12.17], [7.048, 7.664, 14.041], [6.665, 9.827, 12.891], [4.975, 8.904, 15.219], [4.802, 1.775, 18.92], [0.233, 8.694, 14.838], [2.215, 2.028, 16.768], [8.625, 2.887, 14.279], [3.776, 9.208, 16.574], [2.813, 7.556, 12.725], [7.214, 4.358, 14.912], [4.352, 5.548, 15.572], [3.919, 2.368, 17.463]]}, "run_times": ["melt and quench of 2 cells with the learned potential PET-MAD, 64 runs (167 atoms): 2,083 to 6,681 s each on 4 vCPUs (AMD EPYC, Intel Xeon).", "r²SCAN relaxation, 128 runs (167 atoms): 107 to 625 s each on 16 vCPUs (AMD EPYC, Intel Xeon).", "HSE06 single point, 4 runs (167 atoms): 434 to 575 s each on 16 vCPUs (AMD EPYC)."]}